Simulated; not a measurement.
{"material": "Co(0001) on Pd₂Si(11−21) (Fe₂P structure)", "family": "metal films on ceramics with which they would react", "design": {"metal": "Co(0001)", "substrate": "Pd2Si(11-21)"}, "interface": "Co(0001) on Pd₂Si(11−21) (Fe₂P structure)", "metal_structure": "hcp", "model": "A clean film on a clean face, at 0 K. It is strained to a common cell with at least six of its atoms to a layer, and never to a smaller one or a multiple of that, even where the two lattices match, so it usually meets the face at many different sites. The work of adhesion is the work to part them, or twice the metal's surface energy if that is less. The contact angle follows from it by the Young–Dupré equation.", "method": "r²SCAN+rVV10 with PAW at 450 eV, in the DFT code. The learned potential PET-MAD searched for the face's reconstruction and the film's placing, and DFT relaxed the lowest that it found, with the ceramic's lower half held and the film's outer layers rigid. There is no dipole correction. Each material's crystal and surface energy, and an insulator's band edges, were calculated once beforehand, and aren't among this design's timed runs.", "check_against_measurements": {"summary": "This method failed its check. On 45 pairs that would react, changes in the work of adhesion were 1.3 J/m² from those of liquid drops, mostly read at second hand, where 0.45 was allowed and predicting none gives 0.94. Under half of the large changes had the right sign. The drops' works were divided by 0.78, for temperature. A real drop lies on the products of its reaction, while this film lies on the unreacted crystal. The angle was not scored, and the height and any barrier are unchecked.", "properties": {}}, "warnings": ["The pair was screened for reactions by a potential with no spin, which can miss this metal's."], "work_of_adhesion_J_per_m2": 3.39, "work_to_part_J_per_m2": 3.39, "work_to_part_before_sides_relax_J_per_m2": 3.64, "work_to_part_by_PET_MAD_J_per_m2": 3.53, "given_back_as_sides_relax_J_per_m2": {"film": 0.09, "ceramic": 0.16}, "contact_angle_degrees": 71, "metal_surface_energy_J_per_m2": 2.55, "ceramic_surface_energy_mean_of_both_faces_J_per_m2": 1.76, "first_layer_above_highest_ceramic_atom_angstrom": 1.93, "first_layer_to_nearest_ceramic_atom": {"Co–Si": {"least_angstrom": 2.23, "mean_angstrom": 2.63, "film_atoms": 21, "film_atoms_near_the_least": 12, "near_means_within_angstrom": 0.35}, "Co–Pd": {"least_angstrom": 2.52, "mean_angstrom": 2.68, "film_atoms": 21, "film_atoms_near_the_least": 18, "near_means_within_angstrom": 0.35}}, "in_the_top_angstrom_of_a_cell_of_the_bare_face": "3 Si and 6 Pd", "area_angstrom2": 106.2, "film_principal_strains": [0.0223, -0.0592], "angle_as_laid_between_film_shortest_in_plane_bond_and_face_shortest_repeat_degrees": 0.0, "k_mesh": [4, 2, 1], "crystals": ["Pd₂Si is indexed in P-62m, with a = 6.460 Å, c = 3.479 Å, as DFT relaxed it. It started from the Crystallography Open Database's entry 9017376, which PET-MAD relaxed first."], "structure_relaxed_by_PET_MAD": {"cell_angstrom": [[-1.195, 7.239, 0.0], [-14.675, 0.0, 0.0], [0.0, 0.0, 26.857]], "elements": ["Si", "Si", "Pd", "Pd", "Pd", "Pd", "Pd", "Pd", "Pd", "Pd", "Pd", "Pd", "Pd", "Pd", "Si", "Si", "Si", "Si", "Si", "Si", "Pd", "Pd", "Pd", "Pd", "Pd", "Pd", "Pd", "Pd", "Pd", "Pd", "Pd", "Pd", "Si", "Si", "Si", "Si", "Si", "Si", "Pd", "Pd", "Pd", "Pd", "Pd", "Pd", "Pd", "Pd", "Pd", "Pd", "Pd", "Pd", "Si", "Si", "Si", "Si", "Si", "Si", "Pd", "Pd", "Pd", "Pd", "Pd", "Pd", "Pd", "Pd", "Pd", "Pd", "Pd", "Pd", "Si", "Si", "Si", "Si", "Co", "Co", "Co", "Co", "Co", "Co", "Co", "Co", "Co", "Co", "Co", "Co", "Co", "Co", "Co", "Co", "Co", "Co", "Co", "Co", "Co", "Co", "Co", "Co", "Co", "Co", "Co", "Co", "Co", "Co", "Co", "Co", "Co", "Co", "Co", "Co", "Co", "Co", "Co", "Co", "Co", "Co", "Co", "Co", "Co", "Co", "Co", "Co", "Co", "Co", "Co", "Co", "Co", "Co", "Co", "Co", "Co", "Co", "Co", "Co", "Co", "Co", "Co", "Co", "Co", "Co", "Co", "Co", "Co", "Co", "Co", "Co", "Co", "Co", "Co", "Co", "Co", "Co", "Co", "Co", "Co", "Co", "Co", "Co"], "positions_angstrom": [[-2.716, 5.429, 5.525], [-10.053, 5.429, 5.525], [-1.208, 7.215, 5.5], [-8.545, 7.215, 5.5], [-5.595, 2.074, 5.972], [-12.932, 2.074, 5.972], [-5.034, 4.941, 5.963], [-12.371, 4.941, 5.963], [-2.824, 3.063, 5.966], [-10.161, 3.063, 5.966], [-2.591, 0.247, 6.527], [-9.928, 0.247, 6.527], [-7.85, 4.726, 6.533], [-15.187, 4.726, 6.533], [-0.731, 2.037, 6.469], [-8.068, 2.037, 6.469], [-6.381, 6.849, 6.421], [-13.719, 6.849, 6.421], [-4.485, 3.353, 7.716], [-11.822, 3.353, 7.716], [-2.925, 5.198, 7.933], [-10.262, 5.198, 7.933], [-7.305, 0.107, 8.315], [-14.642, 0.107, 8.315], [-6.812, 2.895, 8.343], [-14.149, 2.895, 8.343], [-4.584, 0.98, 8.31], [-11.921, 0.98, 8.31], [-2.254, 2.586, 8.727], [-9.591, 2.586, 8.727], [-5.613, 5.437, 8.727], [-12.95, 5.437, 8.727], [-3.669, 7.206, 8.978], [-11.006, 7.206, 8.978], [-0.825, 4.793, 8.978], [-8.162, 4.793, 8.978], [-6.185, 1.362, 10.188], [-13.528, 1.351, 10.186], [-4.571, 3.218, 10.223], [-11.908, 3.218, 10.195], [-2.833, 5.349, 10.685], [-10.194, 5.379, 10.67], [-1.164, 0.9, 10.745], [-8.496, 0.907, 10.748], [-7.513, 6.255, 10.695], [-14.856, 6.243, 10.723], [-7.238, 3.479, 11.111], [-14.568, 3.445, 11.109], [-3.97, 0.564, 11.113], [-11.308, 0.571, 11.08], [-5.293, 5.271, 11.269], [-12.652, 5.264, 11.249], [-2.399, 2.975, 11.273], [-9.705, 3.02, 11.207], [-1.625, 6.84, 13.535], [-9.038, 6.968, 13.446], [-6.29, 1.395, 12.733], [-13.585, 1.318, 12.736], [-4.261, 3.25, 13.088], [-11.562, 3.346, 13.012], [-3.875, 6.073, 13.123], [-11.27, 6.176, 13.078], [-1.602, 4.4, 13.129], [-9.014, 4.562, 13.105], [-6.662, 6.004, 13.224], [-13.977, 5.928, 13.258], [-1.84, 1.636, 13.274], [-9.094, 1.799, 13.241], [-6.829, 3.619, 13.601], [-13.976, 3.517, 13.6], [-4.083, 0.761, 13.594], [-11.294, 0.917, 13.57], [-3.443, 12.772, 15.431], [-2.6, 7.891, 15.55], [-4.54, 6.59, 15.508], [-2.997, 10.372, 15.491], [-4.829, 9.02, 15.478], [-6.725, 7.567, 15.4], [-8.573, 6.136, 15.465], [-5.257, 11.433, 15.484], [-7.07, 9.968, 15.398], [-8.924, 8.549, 15.425], [-10.89, 7.346, 15.368], [-12.709, 5.899, 15.481], [-7.513, 12.327, 15.533], [-9.406, 10.932, 15.472], [-11.412, 9.748, 15.434], [-13.192, 8.284, 15.6], [-15.028, 6.949, 15.471], [-11.711, 12.095, 15.373], [-13.594, 10.724, 15.459], [-15.475, 9.323, 15.374], [-15.86, 11.811, 15.455], [-1.723, 6.807, 17.404], [-2.145, 9.26, 17.397], [-4.024, 7.879, 17.414], [-2.531, 11.676, 17.396], [-4.399, 10.322, 17.42], [-6.245, 8.864, 17.386], [-8.142, 7.5, 17.385], [-4.805, 12.708, 17.409], [-6.639, 11.274, 17.396], [-8.497, 9.899, 17.375], [-10.396, 8.593, 17.323], [-12.241, 7.178, 17.412], [-5.901, 6.489, 17.402], [-8.919, 12.282, 17.41], [-10.841, 10.994, 17.381], [-12.691, 9.611, 17.426], [-14.6, 8.242, 17.44], [-10.01, 6.145, 17.348], [-13.069, 12.007, 17.377], [-14.968, 10.638, 17.372], [-14.124, 5.824, 17.405], [-3.413, 12.777, 19.353], [-2.617, 7.95, 19.353], [-4.486, 6.572, 19.353], [-3.015, 10.364, 19.353], [-4.884, 8.985, 19.353], [-6.753, 7.606, 19.353], [-8.621, 6.227, 19.353], [-5.282, 11.398, 19.353], [-7.151, 10.019, 19.353], [-9.02, 8.64, 19.353], [-10.888, 7.261, 19.353], [-12.757, 5.882, 19.353], [-7.549, 12.432, 19.353], [-9.418, 11.053, 19.353], [-11.287, 9.674, 19.353], [-13.156, 8.295, 19.353], [-15.024, 6.916, 19.353], [-11.685, 12.087, 19.353], [-13.554, 10.708, 19.353], [-15.422, 9.329, 19.353], [-15.821, 11.742, 19.353], [-1.728, 6.801, 21.357], [-2.126, 9.214, 21.357], [-3.995, 7.836, 21.357], [-2.525, 11.628, 21.357], [-4.394, 10.249, 21.357], [-6.262, 8.87, 21.357], [-8.131, 7.491, 21.357], [-4.792, 12.662, 21.357], [-6.661, 11.283, 21.357], [-8.529, 9.904, 21.357], [-10.398, 8.525, 21.357], [-12.267, 7.146, 21.357], [-5.864, 6.457, 21.357], [-8.928, 12.317, 21.357], [-10.796, 10.938, 21.357], [-12.665, 9.559, 21.357], [-14.534, 8.18, 21.357], [-10.0, 6.112, 21.357], [-13.064, 11.972, 21.357], [-14.932, 10.593, 21.357], [-14.136, 5.767, 21.357]]}, "structure_relaxed_by_DFT": {"cell_angstrom": [[-1.195, 7.239, 0.0], [-14.675, 0.0, 0.0], [0.0, 0.0, 26.857]], "elements": ["Si", "Si", "Pd", "Pd", "Pd", "Pd", "Pd", "Pd", "Pd", "Pd", "Pd", "Pd", "Pd", "Pd", "Si", "Si", "Si", "Si", "Si", "Si", "Pd", "Pd", "Pd", "Pd", "Pd", "Pd", "Pd", "Pd", "Pd", "Pd", "Pd", "Pd", "Si", "Si", "Si", "Si", "Si", "Si", "Pd", "Pd", "Pd", "Pd", "Pd", "Pd", "Pd", "Pd", "Pd", "Pd", "Pd", "Pd", "Si", "Si", "Si", "Si", "Si", "Si", "Pd", "Pd", "Pd", "Pd", "Pd", "Pd", "Pd", "Pd", "Pd", "Pd", "Pd", "Pd", "Si", "Si", "Si", "Si", "Co", "Co", "Co", "Co", "Co", "Co", "Co", "Co", "Co", "Co", "Co", "Co", "Co", "Co", "Co", "Co", "Co", "Co", "Co", "Co", "Co", "Co", "Co", "Co", "Co", "Co", "Co", "Co", "Co", "Co", "Co", "Co", "Co", "Co", "Co", "Co", "Co", "Co", "Co", "Co", "Co", "Co", "Co", "Co", "Co", "Co", "Co", "Co", "Co", "Co", "Co", "Co", "Co", "Co", "Co", "Co", "Co", "Co", "Co", "Co", "Co", "Co", "Co", "Co", "Co", "Co", "Co", "Co", "Co", "Co", "Co", "Co", "Co", "Co", "Co", "Co", "Co", "Co", "Co", "Co", "Co", "Co", "Co", "Co"], "positions_angstrom": [[-2.716, 5.429, 5.525], [-10.053, 5.429, 5.525], [-1.208, 7.215, 5.5], [-8.545, 7.215, 5.5], [-5.595, 2.074, 5.972], [-12.932, 2.074, 5.972], [-5.034, 4.941, 5.963], [-12.371, 4.941, 5.963], [-2.824, 3.063, 5.966], [-10.161, 3.063, 5.966], [-2.591, 0.247, 6.527], [-9.928, 0.247, 6.527], [-7.85, 4.726, 6.533], [-15.187, 4.726, 6.533], [-0.731, 2.037, 6.469], [-8.068, 2.037, 6.469], [-6.381, 6.849, 6.421], [-13.719, 6.849, 6.421], [-4.485, 3.353, 7.716], [-11.822, 3.353, 7.716], [-2.925, 5.198, 7.933], [-10.262, 5.198, 7.933], [-7.305, 0.107, 8.315], [-14.642, 0.107, 8.315], [-6.812, 2.895, 8.343], [-14.149, 2.895, 8.343], [-4.584, 0.98, 8.31], [-11.921, 0.98, 8.31], [-2.254, 2.586, 8.727], [-9.591, 2.586, 8.727], [-5.613, 5.437, 8.727], [-12.95, 5.437, 8.727], [-3.669, 7.206, 8.978], [-11.006, 7.206, 8.978], [-0.825, 4.793, 8.978], [-8.162, 4.793, 8.978], [-6.176, 1.326, 10.158], [-13.526, 1.323, 10.163], [-4.577, 3.196, 10.22], [-11.916, 3.189, 10.204], [-2.861, 5.35, 10.692], [-10.233, 5.382, 10.654], [-1.155, 0.885, 10.758], [-8.482, 0.892, 10.757], [-7.533, 6.224, 10.738], [-14.873, 6.223, 10.733], [-7.264, 3.455, 11.043], [-14.595, 3.427, 11.06], [-3.959, 0.477, 11.05], [-11.301, 0.487, 11.028], [-5.307, 5.224, 11.291], [-12.678, 5.214, 11.244], [-2.391, 2.97, 11.224], [-9.706, 3.014, 11.169], [-1.604, 6.876, 13.311], [-9.018, 6.974, 13.164], [-6.241, 1.446, 12.695], [-13.532, 1.389, 12.72], [-4.196, 3.295, 13.062], [-11.491, 3.366, 13.022], [-3.854, 6.131, 13.12], [-11.262, 6.15, 13.053], [-1.548, 4.441, 13.083], [-8.925, 4.582, 13.02], [-6.627, 6.092, 13.281], [-13.966, 6.027, 13.264], [-1.769, 1.693, 13.266], [-9.054, 1.82, 13.224], [-6.712, 3.694, 13.468], [-13.923, 3.628, 13.474], [-4.032, 0.845, 13.506], [-11.242, 0.926, 13.467], [-3.468, 12.848, 15.371], [-2.666, 7.932, 15.559], [-4.59, 6.634, 15.51], [-3.031, 10.45, 15.454], [-4.835, 9.094, 15.483], [-6.766, 7.608, 15.439], [-8.598, 6.16, 15.362], [-5.307, 11.504, 15.47], [-7.066, 9.982, 15.371], [-8.945, 8.621, 15.421], [-10.873, 7.342, 15.355], [-12.706, 5.958, 15.477], [-7.573, 12.357, 15.595], [-9.453, 10.969, 15.381], [-11.394, 9.733, 15.441], [-13.281, 8.373, 15.516], [-15.074, 6.995, 15.462], [-11.71, 12.106, 15.246], [-13.624, 10.767, 15.488], [-15.518, 9.387, 15.326], [-15.867, 11.866, 15.459], [-1.764, 6.926, 17.461], [-2.19, 9.364, 17.436], [-4.061, 7.975, 17.48], [-2.569, 11.79, 17.441], [-4.436, 10.408, 17.448], [-6.292, 8.965, 17.429], [-8.182, 7.593, 17.419], [-4.836, 12.814, 17.437], [-6.675, 11.368, 17.484], [-8.546, 10.033, 17.396], [-10.421, 8.684, 17.422], [-12.29, 7.309, 17.42], [-5.931, 6.574, 17.471], [-8.998, 12.428, 17.466], [-10.849, 11.091, 17.376], [-12.716, 9.709, 17.46], [-14.619, 8.355, 17.477], [-10.064, 6.262, 17.346], [-13.097, 12.108, 17.434], [-15.006, 10.748, 17.414], [-14.163, 5.94, 17.454], [-3.427, 12.784, 19.509], [-2.63, 7.958, 19.509], [-4.499, 6.579, 19.509], [-3.029, 10.371, 19.509], [-4.897, 8.992, 19.509], [-6.766, 7.613, 19.509], [-8.635, 6.234, 19.509], [-5.296, 11.406, 19.509], [-7.164, 10.026, 19.509], [-9.033, 8.648, 19.509], [-10.902, 7.269, 19.509], [-12.771, 5.89, 19.509], [-7.563, 12.44, 19.509], [-9.432, 11.061, 19.509], [-11.3, 9.682, 19.509], [-13.169, 8.303, 19.509], [-15.038, 6.924, 19.509], [-11.699, 12.095, 19.509], [-13.567, 10.716, 19.509], [-15.436, 9.337, 19.509], [-15.834, 11.75, 19.509], [-1.742, 6.809, 21.512], [-2.14, 9.222, 21.512], [-4.009, 7.843, 21.512], [-2.538, 11.635, 21.512], [-4.407, 10.256, 21.512], [-6.276, 8.878, 21.512], [-8.145, 7.498, 21.512], [-4.806, 12.67, 21.512], [-6.674, 11.291, 21.512], [-8.543, 9.912, 21.512], [-10.412, 8.533, 21.512], [-12.281, 7.154, 21.512], [-5.878, 6.464, 21.512], [-8.941, 12.325, 21.512], [-10.81, 10.946, 21.512], [-12.679, 9.567, 21.512], [-14.548, 8.188, 21.512], [-10.014, 6.12, 21.512], [-13.077, 11.98, 21.512], [-14.946, 10.601, 21.512], [-14.15, 5.775, 21.512]]}, "notes_on_the_results": {"warnings": ["By PET-MAD's energies of known phases, these two would react, by 0.04 eV an atom. This is their contact before any new phase has grown."]}, "run_times": ["search of a film's placings with PET-MAD (156 atoms): 150 s on 16 vCPUs (Intel Xeon).", "r²SCAN+rVV10 relaxation of a slab (156 atoms): 1,349 s on 60 vCPUs (AMD EPYC).", "r²SCAN+rVV10 relaxation of a slab, 4 runs (72 to 84 atoms): 154 to 2,471 s each on 16 vCPUs (Intel Xeon)."]}